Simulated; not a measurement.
{"fragment": "AlH2", "formula": "AlH2", "face": "Mo(110)", "about": "Part of a network of reactions for the thermal atomic layer deposition of Mo on itself. The slab was cut from the crystal at rev-vdW-DF2's lattice (a = 3.149 Å), and is 6.7 Å thick, with its lowest 50% of atoms held. In rev-vdW-DF2's tests of this slab with Cl, CO and an adatom, a finer k-mesh than the energies' moved an energy of adsorption by up to 0.03 eV (1.5%), a wider cell (where the site was the same) by 0.02 eV (0.8%), and more held layers by 0.02 eV (0.9%), where the percentages are of those energies' mean size. ", "method": "Plane-wave PAW DFT. rev-vdW-DF2 made the structures and vibrations, from starts that learned potentials proposed, and r²SCAN+rVV10, optB88-vdW and RPBE are single points on those structures. optB88-vdW is close kin to rev-vdW-DF2, so their agreement shows little, and RPBE has no dispersion, so it binds large fragments too weakly. A star marks what is adsorbed. Each fragment is alone in its cell on a clean face, where a film that grows is crowded and rough. Energies are electronic, with no zero-point energy unless they say so. The slab is Mo64, with its lowest 32 atoms held, in a cell of 1.12 nm² by 22.5 Å, with a dipole correction. Its k-mesh is 2×2 shifted for structures and 3×3 for energies, which are extrapolated from a Gaussian smearing of 0.2 eV. Each energy had a search for lower electronic states. rev-vdW-DF2's also tested for a magnet, and the other methods have spin only where it found one. Free molecules and solids were relaxed in rev-vdW-DF2 too, in cells and meshes of their own, and each method has one cutoff for them and the slab. Atoms count as bonded within 1.22 times the sum of their covalent radii plus 0.1 Å, and hollows of different stacking aren't told apart. Wavenumbers are with the slab held still, so by the reduced mass the stretch of a bond to one of its atoms is too low, by up to about half where that atom is much the lighter.", "search": "The learned potential PET-MAD relaxed 32 starts, which were made by docking it at random sites. It then tried 16 changes to the lowest. Another learned potential relaxed 96 more starts. DFT relaxed 5 of the proposed structures.", "known_errors": ["Against 9 binding energies of H, O and small molecules on Ru, Rh and Ir, derived from measurements, the mean absolute error was 0.33 eV (29% of the mean size) in rev-vdW-DF2, 0.49 (43%) in r²SCAN+rVV10, 0.33 (29%) in optB88-vdW and 0.29 (25%) in RPBE. In rev-vdW-DF2, all of them were too strong. RPBE's error is mostly that of NH₃ and two alkanes, which it binds too weakly or not at all. In rev-vdW-DF2, 7 differences between them of over 0.2 eV (0.61 on average) were 25% off, and 100% had the right sign. So rev-vdW-DF2 missed our pass mark (0.2 eV and 25%, with differences under 50% off and 85% right in sign). Trends between faces are barely tested. No measured case had a halogen, a precursor or a large ligand, or was on Mo or a compound.", "In all 26 whole reactions that were checked against tabulated enthalpies (of metal halides, carbonyls and RuO₄), all four methods put the way from the gaseous precursor to the film too far uphill, by a mean 1.6 to 1.9 eV a molecule (47% to 57% of the mean size). Their spread doesn't show this error, and how it's shared among the steps is unknown.", "A random 75 early fragments were searched again, about three times as hard and from another seed. In rev-vdW-DF2 that found a state over 0.1 eV lower (3% of a mean formation energy) in 6 of them, by at most 0.8 eV. The larger ones among them had had about 50 to 65 starts on PET-MAD, where later ones have 112."], "first_starts_that_became_something_else_on_PET-MAD": {"Al* + 2 H*": 17}, "formation_energy_eV": {"reaction": "Al(solid) + H2(g) → AlH2*", "rev-vdW-DF2": -1.35, "r²SCAN+rVV10": -1.45, "optB88-vdW": -1.42, "RPBE": -1.07, "range": "0.38 eV, 29% of their mean size (0.10 eV without RPBE)", "signs": "agree"}, "in_rev-vdW-DF2": {"bonded": "Al to 4 Mo; H to 1 Mo", "bonds_to_the_slab_Å": {"Al1–Mo(s)": [2.6, 2.68, 3.05, 3.07], "H3–Mo(s)": [1.83]}, "own_bonds_Å": {"Al1–H2": 1.59, "Al1–H3": 1.8}, "bader_charge_e": 0.06, "bader_charges_e": {"Al1": 1.35, "H2": -0.69, "H3": -0.61}, "work_function_eV": {"clean": 4.84, "with_it": 5.0}, "d_band_centre_of_the_bonded_atoms_when_clean_eV": -0.21, "largest_move_of_a_slab_atom_Å": 0.07, "wavenumbers_cm-1": "57 172 208 286 378 457 1068 1488 1866", "poses_and_their_eV_above_it_on_the_structures_mesh": [["Al to 4 Mo; H to 1 Mo", 0.0], ["Al to 3 Mo; H to 1 Mo", 0.17], ["Al to 4 Mo; H to 1 Mo (×2)", 0.18]], "structure_Å": "Al1 0.00 0.00 2.12; H2 0.12 0.16 3.70; H3 -0.97 -1.49 1.87; Mo(s) -0.90 -1.29 0.05; Mo(s) -1.78 1.33 0.03; Mo(s) 1.87 -1.24 0.03; Mo(s) 0.95 1.33 0.01"}, "doubts": ["Some of these results are doubtful; see the notes after them."], "notes_on_the_results": {"doubts": ["In DFT 2 of its 5 starts didn't stay whole, and the lowest of those became Al* + 2 H*, so this minimum may be a high and short-lived one, whose energy is no guide to how strongly the face binds it."]}, "run_times": ["a search for a fragment's poses with the learned potential PET-MAD (67 atoms): 133 s on 16 vCPUs (Intel Xeon).", "relaxations with a learned potential, and not DFT (67 atoms): 12 s on one shared H100.", "rev-vdW-DF2 relaxation of a slab, 6 runs (64 to 67 atoms): 29 to 203 s each on 16 vCPUs (AMD EPYC, Intel Xeon).", "rev-vdW-DF2 single point on a slab, with a search for lower electronic states, 3 runs (64 to 67 atoms): 19 to 286 s each on 16 vCPUs (AMD EPYC).", "r²SCAN+rVV10 single point on a slab, with a search for lower electronic states, 2 runs (64 to 67 atoms): 123 to 239 s each on 16 vCPUs (AMD EPYC, Intel Xeon).", "optB88-vdW single point on a slab, with a search for lower electronic states, 2 runs (64 to 67 atoms): 37 to 126 s each on 16 vCPUs (AMD EPYC, Intel Xeon).", "RPBE single point on a slab, with a search for lower electronic states, 2 runs (64 to 67 atoms): 32 to 81 s each on 16 vCPUs (AMD EPYC, Intel Xeon).", "rev-vdW-DF2 force constants of an adsorbate by finite differences in the DFT code (67 atoms): 307 s on 16 vCPUs (Intel Xeon)."]}